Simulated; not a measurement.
{"formula": "Hf2VPtN", "space_group": "P4/mmm", "property": "orbital make-up of the electronic states", "method": {"name": "r²SCAN, with Löwdin's projections of the states", "program": "our DFT code", "known_error": "In our tests on 61 crystals, our DFT code and VASP agreed within 0.05 eV on a centre and 1 point on a share nine times in ten, but another choice of orbitals often changes a share by 10 to 60% of itself, and typically moves a centre by 0.1 eV, or by 0.3 for an early metal's d and 0.7 for a metal's p."}, "notes": ["Our DFT code projects the states on free atoms' orbitals, made orthogonal by Löwdin's method, and our own script averages over energy, so counts and shares are approximate.", "A shell's centre is the mean energy of the middle 80% of its filled states, over all its element's atoms, and its marks are the means around their 10% and 90% points. Its count includes its share of the bonds, so a formally empty shell has one too.", "What a shell has below the lowest energy that is counted, as in the 2s bands of N, O and F, is left out, so its count can be short.", "Energies are from the Fermi level, and states are counted down to −12 eV. A shell may have gaps between its marks, so its centre is a mean and needn't be a level. Weight in a distant band can pull a mark far out, and the centre too.", "Densities of states are of both spins, and are converged to about 5%, except beside narrow peaks and in dips. Those at the Fermi level are averaged over about 0.1 eV, so beside a steep edge they take in its tail.", "The rest of the states lies in shells that aren't named, such as most elements' outer s, or in no orbital, as between the atoms. Most metals' empty p shells aren't projected on, so their neighbours' counts and shares take in part of that weight.", "These states are calculated without spin–orbit coupling, which would split Hf 5d and Pt 5d.", "The remaining notes are on the crystal's structure and ground state.", "r²SCAN can give a metal moments that are too large, or that the real one lacks, and can choose the wrong order."], "caution": "The crystal's structure or ground state is in some doubt; see the notes after the results.", "values": {"filled_shells": {"Hf 5d": {"electrons_per_atom": 2.8, "centre_eV": -3.01, "lower_mark_eV": -6.2, "upper_mark_eV": -0.7}, "V 3d": {"electrons_per_atom": 3.7, "centre_eV": -1.84, "lower_mark_eV": -5.5, "upper_mark_eV": -0.6}, "Pt 5d": {"electrons_per_atom": 8.8, "centre_eV": -3.84, "lower_mark_eV": -4.7, "upper_mark_eV": -2.4}, "N 2p": {"electrons_per_atom": 4.1, "centre_eV": -5.69, "lower_mark_eV": -7.2, "upper_mark_eV": -3.6}}, "states_at_the_fermi_level_per_eV_per_atom": 0.16, "mean_states_per_eV_per_atom_in_ranges_from_the_fermi_level": {"−1.5 to 0 eV": 0.75, "−0.3 to 0 eV": 0.13, "0 to 0.3 eV": 0.27, "0 to 1.5 eV": 0.57}, "shares_at_the_fermi_level_percent": {"Hf 5d": 51, "V 3d": 18, "Pt 5d": 11, "N 2p": 2, "the rest": 19}, "states_at_the_fermi_level_per_eV_per_atom_of_its_element": {"Hf 5d": 0.21, "V 3d": 0.14, "Pt 5d": 0.086, "N 2p": 0.018}}, "structure": {"cell": {"a": 4.391, "c": 3.937}, "sites": [["Hf", "2e", 0, 0.5, 0.5], ["V", "1a", 0, 0, 0], ["Pt", "1c", 0.5, 0.5, 0], ["N", "1b", 0, 0, 0.5]], "relaxed_in": "r²SCAN", "starting_structure": "a calculated one from the Alexandria database"}, "ground_state": {"method": "r²SCAN", "program": "our DFT code", "energy_above_hull_meV_per_atom": 53, "magnetic_order": "antiferromagnetic"}, "notes_on_the_results": {"notes": ["Within 1.5 eV of the Fermi level the density of states, per eV and atom and averaged over about 0.1 eV, is highest (1.14) at −1.35 eV. It stays above half of that from −1.63 to −0.43 eV, which reaches beyond those 1.5 eV. Within 1.5 eV of the Fermi level it is lowest (0.10) at −0.10 eV.", "The remaining notes are on the crystal's structure and ground state.", "The ground state's bands, in r²SCAN, touch or overlap only slightly, and that functional can close a real gap."]}, "run_times": {"this_property": ["Our DFT code, r²SCAN single point with density of states (10 atoms, 320 k-points, 2,025-point k-mesh for the density of states, spin-polarised): 17 s on 16 vCPUs (AMD EPYC)."]}}